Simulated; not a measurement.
{"formula": "Pd6SnTeS", "space_group": "I4mm", "property": "relaxed structure and formation energy", "method": {"name": "r²SCAN", "program": "dft", "known_error": "On compounds other than oxides and halides in our tests, it missed measured formation enthalpies by 0.06 eV per atom and volumes by 1.6% on average. Its competing phases and elements may have used any of our builds. Put on one zero, their energies agreed within 0.13 meV per atom in nine of ten, but about one magnetic run in fifty ended in another state."}, "notes": ["A learned potential took the relaxation's first steps, and DFT finished it. No distortion of lower symmetry was looked for, except any that an order of spins or orbitals brings, so the crystal may be unstable against one.", "The values with spin–orbit coupling rest on a further run, with no atom moved. All the others leave it out.", "The hull is built from a list of measured and predicted phases of these elements, in the same method. Most of those were relaxed by a learned potential and then loosely by DFT, which in a few left the potential's cell as it was.", "In our tests the cohesive energies of 22 transition metals missed by 0.4 eV per atom on average, and a compound carries its elements' errors in proportion.", "The states at the Fermi level are averaged over about 0.1 eV.", "A label such as Pd1 counts that element's sites, in the structure's order.", "Our list of phases has no other structure of this formula, so none was compared."], "values": {"formation_energy_eV_per_atom": -0.416, "energy_above_hull_meV_per_atom": 25, "cohesive_energy_eV_per_atom": 4.09, "band_gap_eV": 0.0, "states_at_fermi_level_per_eV_per_atom": 0.51, "unenhanced_sommerfeld_coefficient_mJ_per_K2_per_mol_of_atoms": 1.21, "density_g_per_cm3": 9.59, "volume_Å3_per_atom": 17.64, "magnetic_order": "none", "formation_energy_with_spin_orbit_eV_per_atom": -0.409, "band_gap_with_spin_orbit_eV": 0.0, "states_at_fermi_level_with_spin_orbit_per_eV_per_atom": 0.51, "dimensions_of_bonding": 3, "is_polar": true, "nearest_neighbours_Å": {"Pd–S": 2.33, "Pd–Te": 2.73, "Pd–Sn": 2.8, "Pd–Pd": 2.82}, "neighbours": {"Pd1": "8 Pd (4 at 2.82 and 4 at 2.84 Å) and 4 Sn at 2.84 Å [cuboctahedron]", "Pd2": "1 S at 2.33 Å, 4 Te at 2.86 Å and 4 Pd at 3.00 Å", "Pd3": "2 S at 2.40 Å (113° apart), 6 Pd (2 at 2.82 and 4 at 2.84 Å) and 2 Sn at 2.85 Å", "Pd4": "2 Te at 2.73 Å, 2 Sn at 2.80 Å and 8 Pd (6 at 2.84 and 2 at 3.00 Å)", "Sn": "12 Pd (4 at 2.80, 4 at 2.84 and 4 at 2.85 Å) [cuboctahedron]", "Te": "8 Pd (4 at 2.73 and 4 at 2.86 Å)", "S": "5 Pd (1 at 2.33 and 4 at 2.40 Å)"}, "lowest_mixture_of_other_formulas": [{"formula": "Pd3Sn", "space_group": "Pm-3m", "share_of_atoms": 0.444, "formation_energy_eV_per_atom": -0.5, "structure_is_from": "the Materials Project"}, {"formula": "Pd3Te2", "space_group": "R32", "share_of_atoms": 0.278, "formation_energy_eV_per_atom": -0.398, "structure_is_from": "OQMD"}, {"formula": "Pd16S7", "space_group": "I-43m", "share_of_atoms": 0.142, "formation_energy_eV_per_atom": -0.315, "structure_is_from": "the Materials Project"}, {"formula": "PdS", "space_group": "P4_2/m", "share_of_atoms": 0.136, "formation_energy_eV_per_atom": -0.467, "structure_is_from": "the Materials Project"}], "energy_above_that_mixture_meV_per_atom": 25}, "structure": {"cell": {"a": 4.01, "c": 19.744}, "sites": [["Pd", "2a", 0, 0, 0], ["Pd", "2a", 0, 0, 0.2852], ["Pd", "4b", 0, 0.5, 0.1002], ["Pd", "4b", 0, 0.5, 0.3984], ["Sn", "2a", 0, 0, 0.4975], ["Te", "2a", 0, 0, 0.8045], ["S", "2a", 0, 0, 0.167]], "relaxed_in": "r²SCAN", "before_relaxation": {"source": "a calculated one, made by putting other elements into a structure from the Materials Project or the Crystallography Open Database and relaxing it with the learned potential PET-OMat", "space_group": "I4mm", "cell": {"a": 4.033, "c": 19.947}, "sites": [["Pd", "2a", 0, 0, 0], ["Pd", "2a", 0, 0, 0.2844], ["Pd", "4b", 0, 0.5, 0.1015], ["Pd", "4b", 0, 0.5, 0.3972], ["Sn", "2a", 0, 0, 0.497], ["Te", "2a", 0, 0, 0.804], ["S", "2a", 0, 0, 0.1674]]}}, "notes_on_the_results": {"notes": ["Through its 4 Te and 1 S, Pd2 shares edges with 8 Pd, and corners with 16 Pd (Pd–S/Te–Pd 123 to 165°). Through its 2 S, Pd3 shares corners with 8 Pd (Pd–S–Pd 72 to 123°). Through its 2 Te, Pd4 shares edges with 2 Pd, and corners with 10 Pd (Pd–Te–Pd 63 to 127°). That count leaves out Sn.", "The formation energy is relative to fcc Pd (ferromagnetic in r²SCAN, unlike the real metal; the moments lower that metal by about 10 meV per Pd atom), grey Sn, trigonal Te and orthorhombic S₈.", "No lower state came from starting with parallel or opposed spins."]}, "run_times": {"relaxation_and_ground_state": ["The learned potential PET-MAD, first guess at the structure, which DFT may not use (9 atoms): 11 s on 4 vCPUs (AMD EPYC).", "r²SCAN single point, 9 runs: from 10 s (9 atoms, 243 k-points, light settings) to 52 s (18 atoms, 100 k-points, spin-polarised, light settings) on 4 vCPUs (AMD EPYC), summing to 3.4 min.", "r²SCAN single point, 2 runs (18 atoms, 100 k-points, spin-polarised, light settings): 18 to 21 s each on 16 vCPUs (AMD EPYC).", "r²SCAN relaxation (9 atoms, 243 k-points, 5 steps): 21 s on 4 vCPUs (AMD EPYC).", "r²SCAN single point with band energies (9 atoms, 288 k-points, bands at 157 k-points): 11 s on 16 vCPUs (AMD EPYC).", "r²SCAN single point with density of states (9 atoms, 147 k-points, 1,176-point k-mesh for the density of states): 27 s on 4 vCPUs (AMD EPYC).", "r²SCAN+SOC single point with density of states (9 atoms, 147 k-points, 1,176-point k-mesh for the density of states): 28 s on 16 vCPUs (AMD EPYC).", "Together these used 38 vCPU-minutes."]}}